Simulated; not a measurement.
{"formula": "NiIr3Sb12", "space_group": "R-3", "property": "Bader charges", "method": {"name": "r²SCAN+rVV10, with Bader's analysis of the density", "program": "our DFT code", "known_error": "In our tests on over 100 crystals, our DFT code's and VASP's mean charges of an element differed by 0.01 e in the median, and by about 0.3 e at most, in perchlorates, where our DFT code's match a calculation with all the electrons."}, "notes": ["Sites are numbered by element in the order of the structure's list, and are given only where an element's atoms differ by 0.05 e or more.", "A Bader charge is not an oxidation state: in a salt it's usually smaller, and in an alloy it also counts how the atoms share the space.", "Our own script averages the atoms' charges, and gives any maximum of the density on a bond between two like atoms of a non-metal or metalloid to those atoms.", "Electrons between the atoms, as in an electride, count as an atom's unless the density has a maximum there.", "The values leave out spin–orbit coupling."], "values": {"mean_charges_e": {"Ni": -0.23, "Ir": -0.88, "Sb": 0.24}, "charges_of_unlike_sites_e": {"Sb1": 0.19, "Sb2": 0.29}, "mean_basin_volumes_Å3": {"Ni": 14.3, "Ir": 22.6, "Sb": 26.1}}, "structure": {"cell": {"a": 13.106, "c": 8.03}, "sites": [["Ni", "3a", 0, 0, 0], ["Ir", "9e", 0.5, 0, 0], ["Sb", "18f", 0.0098, 0.1725, 0.8325], ["Sb", "18f", 0.0561, 0.6042, 0.2916]], "relaxed_in": "r²SCAN+rVV10", "starting_structure": "a calculated one, made by putting other elements into a structure from the Materials Project or the Crystallography Open Database and relaxing it with the learned potential PET-OMat"}, "ground_state": {"method": "r²SCAN+rVV10", "program": "our DFT code", "energy_above_hull_meV_per_atom": 27, "magnetic_order": "none"}, "run_times": {"this_property": ["Our DFT code, r²SCAN+rVV10 single point with Bader charges (16 atoms, 6×6×6 k-mesh): 29 s on 16 vCPUs (Intel Xeon)."]}}